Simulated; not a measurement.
{"material": "amorphous Ge₀.₅Hf₀.₅O₁.₄₅N₀.₃₆ on GaN", "family": "amorphous insulators on GaN and silicon carbide", "design": {"channel": "GaN", "host": "Hf", "guest": "Ge", "share": 0.5, "nitrogen": 0.2}, "what": "one periodic stack of amorphous Ge₀.₅Hf₀.₅O₁.₄₅N₀.₃₆ and GaN(0001), with two interfaces", "formula": "Ga120Hf20Ge20H18N136O65", "method": "Quenched from the melt with the learned potential PET-MAD, and partly relaxed in r²SCAN with the channel's inner planes held. The barriers use this stack's line-up, HSE06 edges for the channel, and dielectric-dependent PBE0 edges for the vibrating glass. The channel is two mirrored halves, whose backs are capped with hydrogen and face each other across a gap.", "check_against_measurements": {"summary": "Barriers for holes were compared with 18 photoemission values from three groups, mostly of simple oxides on GaN. A change of insulator within one group's values was 0.63 eV off, against 1.03 eV for predicting no change, but among the metal oxides alone it was hardly better than predicting no change. Barriers for electrons failed the same check (1.6 eV off, no better than no change), and oxynitrides, the interface's own dipole and the other properties are unchecked.", "properties": {"barrier for holes": {"bar": "missed, with an error in a change of 0.63 eV, where 0.5 was allowed and predicting no change gives 1.03", "least_change_taken_as_resolved": "0.65 eV"}}, "failed": {"barrier for electrons": "an error in a change of 1.63 eV, against a bar of 0.50 and 1.60 for predicting no change"}}, "known_limit": "Against 12 measured cases on GaN and SiC, ten of this method's conduction edges were within about 0.8 eV, as often high as low. MgO's was about 3 eV too low, and that of an oxide of Al and Ti 1.5 eV too high. So a change in the barrier for electrons between insulators was no better than predicting none.", "caveats": ["By our own rule, a cell is partly crystallised if its cations' strongest Bragg peak is over half a perfect crystal's. Glassy ones have 0.15 to 0.4 of it, and some lie between.", "The hybrid's gaps of these glasses can miss those of real films by about 2 eV either way. Silica's is 9.9 eV against a measured 8.9 (Afanas'ev and Stesmans, 2000), and MgO's barriers on GaN are 2.3 eV for holes and 0.1 for electrons, against a measured 1.2 and 2.8 (Supardan and colleagues, 2019)."], "against_photoemission": "This very pair wasn't compared. In the check's HfO₂ on GaN, the barrier for holes is 0.31 eV above the median of 2 series of measurements (whose values span 1.3 eV). Nitrogen moves the valence edge, and this design may miss by another amount.", "quench_ps": 13.8, "partly_crystallised": false, "strongest_bragg_peak_of_the_cations": 0.311, "barriers_ev": {"electrons": 1.52, "holes": 0.366}, "r2scan_gap_at_one_k_point_ev": 1.406, "largest_force_left_ev_angstrom": 0.071, "structure_from_learned_potential": {"lattice_angstrom": [[9.567, 5.524, 0.0], [-9.567, 5.524, 0.0], [0.0, 0.0, 46.341]], "sites_fractional": [["Ga", 0.0051, 0.5036, 0.6035], ["Ga", 0.1645, 0.8339, 0.6048], ["Ga", 0.9973, 0.0001, 0.6071], ["Ga", 0.1648, 0.334, 0.6057], ["Ga", 0.3354, 0.6734, 0.6072], ["Ga", 0.3313, 0.1664, 0.6067], ["Ga", 0.5009, 0.5064, 0.6039], ["Ga", 0.6713, 0.846, 0.6038], ["Ga", 0.5039, 0.0079, 0.6054], ["Ga", 0.668, 0.3413, 0.6015], ["Ga", 0.8344, 0.6714, 0.602], ["Ga", 0.8301, 0.1748, 0.6052], ["N", 0.1701, 0.6708, 0.5907], ["N", 0.334, 0.0019, 0.5926], ["N", 0.1656, 0.1661, 0.5927], ["N", 0.3319, 0.504, 0.5927], ["N", 0.5005, 0.839, 0.5916], ["N", 0.4962, 0.335, 0.5914], ["N", 0.6688, 0.6761, 0.5908], ["N", 0.8392, 0.012, 0.5914], ["N", 0.6652, 0.1723, 0.5903], ["N", 0.8381, 0.5054, 0.5904], ["N", 0.0007, 0.8382, 0.5907], ["N", 0.9999, 0.3348, 0.591], ["Ga", 0.1679, 0.6675, 0.5492], ["Ga", 0.3336, 0.0003, 0.5498], ["Ga", 0.1662, 0.1661, 0.5501], ["Ga", 0.3324, 0.5008, 0.5499], ["Ga", 0.4993, 0.8336, 0.5495], ["Ga", 0.4982, 0.3327, 0.5491], ["Ga", 0.6668, 0.6682, 0.5487], ["Ga", 0.8351, 0.002, 0.5494], ["Ga", 0.6665, 0.1664, 0.5486], ["Ga", 0.8348, 0.5008, 0.5483], ["Ga", 0.0009, 0.8349, 0.5489], ["Ga", 1.0, 0.333, 0.5491], ["N", 0.0, 0.5, 0.5356], ["N", 0.1667, 0.8333, 0.5356], ["N", 0.0, 0.0, 0.5356], ["N", 0.1667, 0.3333, 0.5356], ["N", 0.3333, 0.6667, 0.5356], ["N", 0.3333, 0.1667, 0.5356], ["N", 0.5, 0.5, 0.5356], ["N", 0.6667, 0.8333, 0.5356], ["N", 0.5, 0.0, 0.5356], ["N", 0.6667, 0.3333, 0.5356], ["N", 0.8333, 0.6667, 0.5356], ["N", 0.8333, 0.1667, 0.5356], ["Ga", 0.0, 0.5, 0.4934], ["Ga", 0.1667, 0.8333, 0.4934], ["Ga", 0.0, 0.0, 0.4934], ["Ga", 0.1667, 0.3333, 0.4934], ["Ga", 0.3333, 0.6667, 0.4934], ["Ga", 0.3333, 0.1667, 0.4934], ["Ga", 0.5, 0.5, 0.4934], ["Ga", 0.6667, 0.8333, 0.4934], ["Ga", 0.5, 0.0, 0.4934], ["Ga", 0.6667, 0.3333, 0.4934], ["Ga", 0.8333, 0.6667, 0.4934], ["Ga", 0.8333, 0.1667, 0.4934], ["N", 0.1667, 0.6667, 0.4796], ["N", 0.3333, 1.0, 0.4796], ["N", 0.1667, 0.1667, 0.4796], ["N", 0.3333, 0.5, 0.4796], ["N", 0.5, 0.8333, 0.4796], ["N", 0.5, 0.3333, 0.4796], ["N", 0.6667, 0.6667, 0.4796], ["N", 0.8333, 1.0, 0.4796], ["N", 0.6667, 0.1667, 0.4796], ["N", 0.8333, 0.5, 0.4796], ["N", 0.0, 0.8333, 0.4796], ["N", 1.0, 0.3333, 0.4796], ["Ga", 0.1667, 0.6667, 0.4373], ["Ga", 0.3333, 1.0, 0.4373], ["Ga", 0.1667, 0.1667, 0.4373], ["Ga", 0.3333, 0.5, 0.4373], ["Ga", 0.5, 0.8333, 0.4373], ["Ga", 0.5, 0.3333, 0.4373], ["Ga", 0.6667, 0.6667, 0.4373], ["Ga", 0.8333, 1.0, 0.4373], ["Ga", 0.6667, 0.1667, 0.4373], ["Ga", 0.8333, 0.5, 0.4373], ["Ga", 0.0, 0.8333, 0.4373], ["Ga", 1.0, 0.3333, 0.4373], ["N", 0.0, 0.5, 0.4235], ["N", 0.1667, 0.8333, 0.4235], ["N", 0.0, 0.0, 0.4235], ["N", 0.1667, 0.3333, 0.4235], ["N", 0.3333, 0.6667, 0.4235], ["N", 0.3333, 0.1667, 0.4235], ["N", 0.5, 0.5, 0.4235], ["N", 0.6667, 0.8333, 0.4235], ["N", 0.5, 0.0, 0.4235], ["N", 0.6667, 0.3333, 0.4235], ["N", 0.8333, 0.6667, 0.4235], ["N", 0.8333, 0.1667, 0.4235], ["Ga", 0.0, 0.5, 0.3813], ["Ga", 0.1667, 0.8333, 0.3813], ["Ga", 0.0, 0.0, 0.3813], ["Ga", 0.1667, 0.3333, 0.3813], ["Ga", 0.3333, 0.6667, 0.3813], ["Ga", 0.3333, 0.1667, 0.3813], ["Ga", 0.5, 0.5, 0.3813], ["Ga", 0.6667, 0.8333, 0.3813], ["Ga", 0.5, 0.0, 0.3813], ["Ga", 0.6667, 0.3333, 0.3813], ["Ga", 0.8333, 0.6667, 0.3813], ["Ga", 0.8333, 0.1667, 0.3813], ["N", 0.1667, 0.6667, 0.3675], ["N", 0.3333, 1.0, 0.3675], ["N", 0.1667, 0.1667, 0.3675], ["N", 0.3333, 0.5, 0.3675], ["N", 0.5, 0.8333, 0.3675], ["N", 0.5, 0.3333, 0.3675], ["N", 0.6667, 0.6667, 0.3675], ["N", 0.8333, 1.0, 0.3675], ["N", 0.6667, 0.1667, 0.3675], ["N", 0.8333, 0.5, 0.3675], ["N", 0.0, 0.8333, 0.3675], ["N", 1.0, 0.3333, 0.3675], ["H", 0.3333, 1.0, 0.3455], ["H", 0.1667, 0.1667, 0.3455], ["H", 0.3333, 0.5, 0.3455], ["H", 0.5, 0.8333, 0.3455], ["H", 0.6667, 0.6667, 0.3455], ["H", 0.6667, 0.1667, 0.3455], ["H", 0.8333, 0.5, 0.3455], ["H", 0.0, 0.8333, 0.3455], ["H", 1.0, 0.3333, 0.3455], ["Ga", 0.0042, 0.5009, 0.9992], ["Ga", 0.1695, 0.8362, 0.9987], ["Ga", 0.0035, 0.0016, 0.9999], ["Ga", 0.167, 0.3328, 0.0008], ["Ga", 0.333, 0.6684, 0.0], ["Ga", 0.3355, 0.1669, 0.9974], ["Ga", 0.505, 0.498, 0.9982], ["Ga", 0.6663, 0.8341, 0.9999], ["Ga", 0.5023, 0.0003, 0.9983], ["Ga", 0.6699, 0.3282, 0.0014], ["Ga", 0.8346, 0.6641, 0.0017], ["Ga", 0.8372, 0.1656, 0.0022], ["N", 0.1661, 0.669, 0.0145], ["N", 0.3381, 0.0045, 0.0133], ["N", 0.1694, 0.167, 0.0131], ["N", 0.3375, 0.4998, 0.0124], ["N", 0.5011, 0.833, 0.0139], ["N", 0.5015, 0.3312, 0.0131], ["N", 0.6663, 0.666, 0.0131], ["N", 0.8358, 0.9968, 0.0144], ["N", 0.6683, 0.1619, 0.0143], ["N", 0.8364, 0.4988, 0.014], ["N", 0.0011, 0.8336, 0.0133], ["N", 0.0022, 0.3335, 0.0146], ["Ga", 0.1664, 0.6672, 0.0559], ["Ga", 0.3344, 0.001, 0.0553], ["Ga", 0.1675, 0.1666, 0.0557], ["Ga", 0.3345, 0.5006, 0.0553], ["Ga", 0.5, 0.8336, 0.0558], ["Ga", 0.4994, 0.3326, 0.0554], ["Ga", 0.6659, 0.6665, 0.0557], ["Ga", 0.8337, 0.9991, 0.0562], ["Ga", 0.6661, 0.1652, 0.0562], ["Ga", 0.8344, 0.4998, 0.0561], ["Ga", 0.001, 0.8337, 0.0557], ["Ga", 0.0005, 0.3339, 0.0563], ["N", 0.0, 0.5, 0.0699], ["N", 0.1667, 0.8333, 0.0699], ["N", 0.0, 0.0, 0.0699], ["N", 0.1667, 0.3333, 0.0699], ["N", 0.3333, 0.6667, 0.0699], ["N", 0.3333, 0.1667, 0.0699], ["N", 0.5, 0.5, 0.0699], ["N", 0.6667, 0.8333, 0.0699], ["N", 0.5, 0.0, 0.0699], ["N", 0.6667, 0.3333, 0.0699], ["N", 0.8333, 0.6667, 0.0699], ["N", 0.8333, 0.1667, 0.0699], ["Ga", 0.0, 0.5, 0.1121], ["Ga", 0.1667, 0.8333, 0.1121], ["Ga", 0.0, 0.0, 0.1121], ["Ga", 0.1667, 0.3333, 0.1121], ["Ga", 0.3333, 0.6667, 0.1121], ["Ga", 0.3333, 0.1667, 0.1121], ["Ga", 0.5, 0.5, 0.1121], ["Ga", 0.6667, 0.8333, 0.1121], ["Ga", 0.5, 0.0, 0.1121], ["Ga", 0.6667, 0.3333, 0.1121], ["Ga", 0.8333, 0.6667, 0.1121], ["Ga", 0.8333, 0.1667, 0.1121], ["N", 0.1667, 0.6667, 0.1259], ["N", 0.3333, 1.0, 0.1259], ["N", 0.1667, 0.1667, 0.1259], ["N", 0.3333, 0.5, 0.1259], ["N", 0.5, 0.8333, 0.1259], ["N", 0.5, 0.3333, 0.1259], ["N", 0.6667, 0.6667, 0.1259], ["N", 0.8333, 1.0, 0.1259], ["N", 0.6667, 0.1667, 0.1259], ["N", 0.8333, 0.5, 0.1259], ["N", 0.0, 0.8333, 0.1259], ["N", 1.0, 0.3333, 0.1259], ["Ga", 0.1667, 0.6667, 0.1681], ["Ga", 0.3333, 1.0, 0.1681], ["Ga", 0.1667, 0.1667, 0.1681], ["Ga", 0.3333, 0.5, 0.1681], ["Ga", 0.5, 0.8333, 0.1681], ["Ga", 0.5, 0.3333, 0.1681], ["Ga", 0.6667, 0.6667, 0.1681], ["Ga", 0.8333, 1.0, 0.1681], ["Ga", 0.6667, 0.1667, 0.1681], ["Ga", 0.8333, 0.5, 0.1681], ["Ga", 0.0, 0.8333, 0.1681], ["Ga", 1.0, 0.3333, 0.1681], ["N", 0.0, 0.5, 0.1819], ["N", 0.1667, 0.8333, 0.1819], ["N", 0.0, 0.0, 0.1819], ["N", 0.1667, 0.3333, 0.1819], ["N", 0.3333, 0.6667, 0.1819], ["N", 0.3333, 0.1667, 0.1819], ["N", 0.5, 0.5, 0.1819], ["N", 0.6667, 0.8333, 0.1819], ["N", 0.5, 0.0, 0.1819], ["N", 0.6667, 0.3333, 0.1819], ["N", 0.8333, 0.6667, 0.1819], ["N", 0.8333, 0.1667, 0.1819], ["Ga", 0.0, 0.5, 0.2242], ["Ga", 0.1667, 0.8333, 0.2242], ["Ga", 0.0, 0.0, 0.2242], ["Ga", 0.1667, 0.3333, 0.2242], ["Ga", 0.3333, 0.6667, 0.2242], ["Ga", 0.3333, 0.1667, 0.2242], ["Ga", 0.5, 0.5, 0.2242], ["Ga", 0.6667, 0.8333, 0.2242], ["Ga", 0.5, 0.0, 0.2242], ["Ga", 0.6667, 0.3333, 0.2242], ["Ga", 0.8333, 0.6667, 0.2242], ["Ga", 0.8333, 0.1667, 0.2242], ["N", 0.1667, 0.6667, 0.238], ["N", 0.3333, 1.0, 0.238], ["N", 0.1667, 0.1667, 0.238], ["N", 0.3333, 0.5, 0.238], ["N", 0.5, 0.8333, 0.238], ["N", 0.5, 0.3333, 0.238], ["N", 0.6667, 0.6667, 0.238], ["N", 0.8333, 1.0, 0.238], ["N", 0.6667, 0.1667, 0.238], ["N", 0.8333, 0.5, 0.238], ["N", 0.0, 0.8333, 0.238], ["N", 1.0, 0.3333, 0.238], ["H", 0.3333, 1.0, 0.26], ["H", 0.1667, 0.1667, 0.26], ["H", 0.3333, 0.5, 0.26], ["H", 0.5, 0.8333, 0.26], ["H", 0.6667, 0.6667, 0.26], ["H", 0.6667, 0.1667, 0.26], ["H", 0.8333, 0.5, 0.26], ["H", 0.0, 0.8333, 0.26], ["H", 1.0, 0.3333, 0.26], ["N", 0.9576, 0.947, 0.6474], ["O", 0.1366, 0.3589, 0.7004], ["O", 0.1536, 0.1871, 0.9122], ["O", 0.8155, 0.2286, 0.6435], ["O", 0.2894, 0.0704, 0.8953], ["O", 0.8633, 0.81, 0.8513], ["Ge", 0.6643, 0.5181, 0.659], ["O", 0.848, 0.9942, 0.9159], ["N", 0.3137, 0.6738, 0.9599], ["O", 0.0118, 0.0019, 0.9584], ["Ge", 0.7527, 0.7812, 0.8207], ["N", 0.8495, 0.5, 0.9057], ["Hf", 0.4953, 0.1399, 0.824], ["O", 0.4093, 0.9532, 0.8426], ["O", 0.7574, 0.6693, 0.796], ["Ge", 0.8024, 0.3264, 0.8326], ["Ge", 0.1687, 0.6751, 0.6598], ["O", 0.0455, 0.5068, 0.643], ["Ge", 0.0408, 0.607, 0.8217], ["Hf", 0.7437, 0.8769, 0.8779], ["Hf", 0.7077, 0.4675, 0.9382], ["O", 0.9004, 0.5912, 0.7448], ["O", 0.333, 0.0971, 0.7941], ["O", 0.3001, 0.4048, 0.7996], ["O", 0.8203, 0.2116, 0.9123], ["O", 0.3901, 0.3718, 0.691], ["O", 0.2279, 0.0797, 0.6996], ["N", 0.9946, 0.2346, 0.8072], ["O", 0.5345, 0.0547, 0.6462], ["Ge", 0.6403, 0.9019, 0.7244], ["O", 0.6561, 0.0661, 0.7087], ["N", 0.505, 0.9806, 0.957], ["N", 0.3412, 0.7113, 0.6478], ["O", 0.5897, 0.9091, 0.8956], ["O", 0.5654, 0.4824, 0.7584], ["O", 0.0813, 0.9912, 0.7681], ["Hf", 0.4049, 0.8285, 0.8743], ["Ge", 0.9718, 0.0953, 0.8319], ["Ge", 0.1776, 0.5103, 0.9444], ["O", 0.9379, 0.1361, 0.6813], ["N", 0.196, 0.8703, 0.9588], ["O", 0.3664, 0.3902, 0.8853], ["Ge", 0.8262, 0.9674, 0.668], ["O", 0.6892, 0.8543, 0.9592], ["Hf", 0.1342, 0.9524, 0.805], ["O", 0.1614, 0.3396, 0.9596], ["O", 0.9593, 0.7752, 0.6973], ["O", 0.6971, 0.9391, 0.7596], ["Ge", 0.7313, 0.2331, 0.7254], ["Hf", 0.5295, 0.3764, 0.7186], ["O", 0.4271, 0.0361, 0.743], ["Ge", 0.2517, 0.4683, 0.8854], ["Hf", 0.2445, 0.0409, 0.743], ["Hf", 0.9939, 0.2001, 0.9304], ["O", 0.6234, 0.7902, 0.8412], ["N", 0.6874, 0.8488, 0.6913], ["Ge", 0.1561, 0.391, 0.8182], ["N", 0.4242, 0.2575, 0.8452], ["Ge", 0.5704, 0.3727, 0.8686], ["O", 0.6891, 0.3225, 0.9622], ["N", 0.4539, 0.7922, 0.7156], ["Ge", 0.9813, 0.8069, 0.6606], ["Hf", 0.2461, 0.1848, 0.8695], ["O", 0.7006, 0.1616, 0.8116], ["Ge", 0.9114, 0.384, 0.8968], ["Hf", 0.3716, 0.3537, 0.9301], ["Hf", 0.5064, 0.8642, 0.6707], ["Hf", 0.888, 0.6735, 0.8803], ["Hf", 0.7545, 0.5048, 0.7756], ["N", 0.1121, 0.063, 0.8375], ["O", 0.8505, 0.9586, 0.8059], ["O", 0.6841, 0.5284, 0.6952], ["O", 0.8462, 0.1432, 0.9627], ["O", 0.9282, 0.3606, 0.8589], ["O", 0.1396, 0.3111, 0.645], ["O", 0.6687, 0.3315, 0.7418], ["N", 0.5375, 0.2229, 0.6891], ["O", 0.8187, 0.6554, 0.9608], ["O", 0.6522, 0.2655, 0.8559], ["Ge", 0.6695, 0.2279, 0.6639], ["O", 0.3168, 0.1816, 0.9568], ["O", 0.3501, 0.2524, 0.7463], ["O", 0.3252, 0.6288, 0.8678], ["O", 0.8256, 0.6542, 0.6433], ["O", 0.1694, 0.3423, 0.8546], ["O", 0.815, 0.3247, 0.6921], ["O", 0.3059, 0.1458, 0.6469], ["O", 0.3293, 0.5127, 0.9225], ["O", 0.7331, 0.7169, 0.9039], ["O", 0.6802, 0.9178, 0.6411], ["O", 0.3073, 0.827, 0.9085], ["Hf", 0.4197, 0.3338, 0.7854], ["O", 0.1639, 0.5521, 0.8154], ["Ge", 0.3696, 0.0887, 0.6766], ["Hf", 0.8426, 0.8262, 0.939], ["N", 0.1821, 0.8242, 0.7365], ["O", 0.017, 0.4837, 0.9601], ["O", 0.0992, 0.7622, 0.8027], ["O", 0.7009, 0.5369, 0.8591], ["O", 0.8491, 0.2337, 0.7504], ["Hf", 0.2019, 0.2458, 0.6805], ["Ge", 0.0274, 0.6913, 0.7199], ["Ge", 0.3314, 0.8361, 0.9467], ["O", 0.6776, 0.3721, 0.6421], ["O", 0.8658, 0.0659, 0.8614], ["O", 0.9994, 0.8428, 0.9103], ["O", 0.0854, 0.6037, 0.694], ["N", 0.8724, 0.4706, 0.8081], ["N", 0.0864, 0.416, 0.9084], ["Ge", 0.3556, 0.873, 0.7255], ["O", 0.5486, 0.3592, 0.9081], ["N", 0.1274, 0.8019, 0.645], ["Hf", 0.9967, 0.3443, 0.6734], ["O", 0.3523, 0.9216, 0.6852], ["Hf", 0.8107, 0.1114, 0.7836], ["Hf", 0.1759, 0.0022, 0.9311], ["Hf", 0.6794, 0.0174, 0.9363], ["O", 0.5923, 0.3292, 0.7979], ["O", 0.5299, 0.5261, 0.6427], ["O", 0.5262, 0.4752, 0.9578], ["O", 0.0332, 0.6634, 0.8569]]}, "structure_after_r2scan": {"lattice_angstrom": [[9.567, 5.524, 0.0], [-9.567, 5.524, 0.0], [0.0, 0.0, 46.341]], "sites_fractional": [["Ga", 0.0028, 0.5, 0.6036], ["Ga", 0.1622, 0.8301, 0.6054], ["Ga", 0.9946, 0.9962, 0.608], ["Ga", 0.1617, 0.33, 0.606], ["Ga", 0.3333, 0.6698, 0.6076], ["Ga", 0.3287, 0.1624, 0.607], ["Ga", 0.4983, 0.5027, 0.6044], ["Ga", 0.6688, 0.8425, 0.6045], ["Ga", 0.502, 0.0044, 0.6058], ["Ga", 0.6659, 0.3377, 0.6021], ["Ga", 0.8316, 0.6676, 0.6026], ["Ga", 0.828, 0.1721, 0.6056], ["N", 0.1682, 0.6677, 0.5908], ["N", 0.3319, 0.9983, 0.5927], ["N", 0.1632, 0.1625, 0.5928], ["N", 0.3295, 0.5003, 0.5928], ["N", 0.4989, 0.8361, 0.5918], ["N", 0.4943, 0.3317, 0.5916], ["N", 0.6665, 0.6728, 0.5911], ["N", 0.8368, 0.0088, 0.592], ["N", 0.6632, 0.1695, 0.5905], ["N", 0.8357, 0.5022, 0.5906], ["N", 0.9982, 0.8347, 0.591], ["N", 0.9977, 0.3318, 0.5909], ["Ga", 0.1677, 0.6673, 0.5493], ["Ga", 0.3334, 0.9999, 0.5501], ["Ga", 0.1658, 0.1656, 0.5503], ["Ga", 0.3321, 0.5003, 0.5501], ["Ga", 0.4992, 0.8334, 0.5497], ["Ga", 0.498, 0.3324, 0.5493], ["Ga", 0.6665, 0.6679, 0.549], ["Ga", 0.835, 0.0018, 0.5498], ["Ga", 0.6663, 0.1662, 0.5488], ["Ga", 0.8345, 0.5006, 0.5486], ["Ga", 0.0005, 0.8346, 0.5493], ["Ga", 0.9998, 0.3326, 0.5493], ["N", 0.0, 0.5, 0.5356], ["N", 0.1667, 0.8333, 0.5356], ["N", 0.0, 0.0, 0.5356], ["N", 0.1667, 0.3333, 0.5356], ["N", 0.3333, 0.6667, 0.5356], ["N", 0.3333, 0.1667, 0.5356], ["N", 0.5, 0.5, 0.5356], ["N", 0.6667, 0.8333, 0.5356], ["N", 0.5, 0.0, 0.5356], ["N", 0.6667, 0.3333, 0.5356], ["N", 0.8333, 0.6667, 0.5356], ["N", 0.8333, 0.1667, 0.5356], ["Ga", 0.0, 0.5, 0.4934], ["Ga", 0.1667, 0.8333, 0.4934], ["Ga", 0.0, 0.0, 0.4934], ["Ga", 0.1667, 0.3333, 0.4934], ["Ga", 0.3333, 0.6667, 0.4934], ["Ga", 0.3333, 0.1667, 0.4934], ["Ga", 0.5, 0.5, 0.4934], ["Ga", 0.6667, 0.8333, 0.4934], ["Ga", 0.5, 0.0, 0.4934], ["Ga", 0.6667, 0.3333, 0.4934], ["Ga", 0.8333, 0.6667, 0.4934], ["Ga", 0.8333, 0.1667, 0.4934], ["N", 0.1667, 0.6667, 0.4796], ["N", 0.3333, 1.0, 0.4796], ["N", 0.1667, 0.1667, 0.4796], ["N", 0.3333, 0.5, 0.4796], ["N", 0.5, 0.8333, 0.4796], ["N", 0.5, 0.3333, 0.4796], ["N", 0.6667, 0.6667, 0.4796], ["N", 0.8333, 1.0, 0.4796], ["N", 0.6667, 0.1667, 0.4796], ["N", 0.8333, 0.5, 0.4796], ["N", 0.0, 0.8333, 0.4796], ["N", 1.0, 0.3333, 0.4796], ["Ga", 0.1667, 0.6667, 0.4373], ["Ga", 0.3333, 1.0, 0.4373], ["Ga", 0.1667, 0.1667, 0.4373], ["Ga", 0.3333, 0.5, 0.4373], ["Ga", 0.5, 0.8333, 0.4373], ["Ga", 0.5, 0.3333, 0.4373], ["Ga", 0.6667, 0.6667, 0.4373], ["Ga", 0.8333, 1.0, 0.4373], ["Ga", 0.6667, 0.1667, 0.4373], ["Ga", 0.8333, 0.5, 0.4373], ["Ga", 0.0, 0.8333, 0.4373], ["Ga", 1.0, 0.3333, 0.4373], ["N", 0.0, 0.5, 0.4235], ["N", 0.1667, 0.8333, 0.4235], ["N", 0.0, 0.0, 0.4235], ["N", 0.1667, 0.3333, 0.4235], ["N", 0.3333, 0.6667, 0.4235], ["N", 0.3333, 0.1667, 0.4235], ["N", 0.5, 0.5, 0.4235], ["N", 0.6667, 0.8333, 0.4235], ["N", 0.5, 0.0, 0.4235], ["N", 0.6667, 0.3333, 0.4235], ["N", 0.8333, 0.6667, 0.4235], ["N", 0.8333, 0.1667, 0.4235], ["Ga", 0.0, 0.5, 0.3813], ["Ga", 0.1667, 0.8333, 0.3813], ["Ga", 0.0, 0.0, 0.3813], ["Ga", 0.1667, 0.3333, 0.3813], ["Ga", 0.3333, 0.6667, 0.3813], ["Ga", 0.3333, 0.1667, 0.3813], ["Ga", 0.5, 0.5, 0.3813], ["Ga", 0.6667, 0.8333, 0.3813], ["Ga", 0.5, 0.0, 0.3813], ["Ga", 0.6667, 0.3333, 0.3813], ["Ga", 0.8333, 0.6667, 0.3813], ["Ga", 0.8333, 0.1667, 0.3813], ["N", 0.1667, 0.6667, 0.3675], ["N", 0.3333, 1.0, 0.3675], ["N", 0.1667, 0.1667, 0.3675], ["N", 0.3333, 0.5, 0.3675], ["N", 0.5, 0.8333, 0.3675], ["N", 0.5, 0.3333, 0.3675], ["N", 0.6667, 0.6667, 0.3675], ["N", 0.8333, 1.0, 0.3675], ["N", 0.6667, 0.1667, 0.3675], ["N", 0.8333, 0.5, 0.3675], ["N", 0.0, 0.8333, 0.3675], ["N", 1.0, 0.3333, 0.3675], ["H", 0.3333, 1.0, 0.3455], ["H", 0.1667, 0.1667, 0.3455], ["H", 0.3333, 0.5, 0.3455], ["H", 0.5, 0.8333, 0.3455], ["H", 0.6667, 0.6667, 0.3455], ["H", 0.6667, 0.1667, 0.3455], ["H", 0.8333, 0.5, 0.3455], ["H", 0.0, 0.8333, 0.3455], ["H", 1.0, 0.3333, 0.3455], ["Ga", 0.004, 0.4996, 0.9995], ["Ga", 0.1686, 0.8348, 0.999], ["Ga", 0.0023, 0.0002, 0.0003], ["Ga", 0.166, 0.3314, 0.0011], ["Ga", 0.3326, 0.6677, 0.0002], ["Ga", 0.3344, 0.166, 0.9979], ["Ga", 0.5038, 0.4969, 0.9986], ["Ga", 0.6654, 0.8334, 0.0], ["Ga", 0.5011, 0.9996, 0.9984], ["Ga", 0.6693, 0.3279, 0.0015], ["Ga", 0.834, 0.6633, 0.002], ["Ga", 0.8364, 0.1646, 0.0022], ["N", 0.1655, 0.6678, 0.0147], ["N", 0.3372, 0.0036, 0.0135], ["N", 0.1684, 0.1659, 0.0135], ["N", 0.3367, 0.4989, 0.0126], ["N", 0.5006, 0.8326, 0.014], ["N", 0.501, 0.3304, 0.0133], ["N", 0.6657, 0.6653, 0.0133], ["N", 0.8351, 0.996, 0.0146], ["N", 0.6678, 0.1615, 0.0143], ["N", 0.8363, 0.4981, 0.0141], ["N", 0.0006, 0.8327, 0.0136], ["N", 0.0013, 0.332, 0.0148], ["Ga", 0.1662, 0.6671, 0.0559], ["Ga", 0.3343, 0.001, 0.0553], ["Ga", 0.1673, 0.1665, 0.0558], ["Ga", 0.3343, 0.5004, 0.0554], ["Ga", 0.5, 0.8337, 0.0558], ["Ga", 0.4993, 0.3325, 0.0555], ["Ga", 0.6658, 0.6665, 0.0557], ["Ga", 0.8336, 0.999, 0.0563], ["Ga", 0.6659, 0.1651, 0.0562], ["Ga", 0.8345, 0.4997, 0.0561], ["Ga", 0.0009, 0.8336, 0.0558], ["Ga", 0.0003, 0.3337, 0.0564], ["N", 0.0, 0.5, 0.0699], ["N", 0.1667, 0.8333, 0.0699], ["N", 0.0, 0.0, 0.0699], ["N", 0.1667, 0.3333, 0.0699], ["N", 0.3333, 0.6667, 0.0699], ["N", 0.3333, 0.1667, 0.0699], ["N", 0.5, 0.5, 0.0699], ["N", 0.6667, 0.8333, 0.0699], ["N", 0.5, 0.0, 0.0699], ["N", 0.6667, 0.3333, 0.0699], ["N", 0.8333, 0.6667, 0.0699], ["N", 0.8333, 0.1667, 0.0699], ["Ga", 0.0, 0.5, 0.1121], ["Ga", 0.1667, 0.8333, 0.1121], ["Ga", 0.0, 0.0, 0.1121], ["Ga", 0.1667, 0.3333, 0.1121], ["Ga", 0.3333, 0.6667, 0.1121], ["Ga", 0.3333, 0.1667, 0.1121], ["Ga", 0.5, 0.5, 0.1121], ["Ga", 0.6667, 0.8333, 0.1121], ["Ga", 0.5, 0.0, 0.1121], ["Ga", 0.6667, 0.3333, 0.1121], ["Ga", 0.8333, 0.6667, 0.1121], ["Ga", 0.8333, 0.1667, 0.1121], ["N", 0.1667, 0.6667, 0.1259], ["N", 0.3333, 1.0, 0.1259], ["N", 0.1667, 0.1667, 0.1259], ["N", 0.3333, 0.5, 0.1259], ["N", 0.5, 0.8333, 0.1259], ["N", 0.5, 0.3333, 0.1259], ["N", 0.6667, 0.6667, 0.1259], ["N", 0.8333, 1.0, 0.1259], ["N", 0.6667, 0.1667, 0.1259], ["N", 0.8333, 0.5, 0.1259], ["N", 0.0, 0.8333, 0.1259], ["N", 1.0, 0.3333, 0.1259], ["Ga", 0.1667, 0.6667, 0.1681], ["Ga", 0.3333, 1.0, 0.1681], ["Ga", 0.1667, 0.1667, 0.1681], ["Ga", 0.3333, 0.5, 0.1681], ["Ga", 0.5, 0.8333, 0.1681], ["Ga", 0.5, 0.3333, 0.1681], ["Ga", 0.6667, 0.6667, 0.1681], ["Ga", 0.8333, 1.0, 0.1681], ["Ga", 0.6667, 0.1667, 0.1681], ["Ga", 0.8333, 0.5, 0.1681], ["Ga", 0.0, 0.8333, 0.1681], ["Ga", 1.0, 0.3333, 0.1681], ["N", 0.0, 0.5, 0.1819], ["N", 0.1667, 0.8333, 0.1819], ["N", 0.0, 0.0, 0.1819], ["N", 0.1667, 0.3333, 0.1819], ["N", 0.3333, 0.6667, 0.1819], ["N", 0.3333, 0.1667, 0.1819], ["N", 0.5, 0.5, 0.1819], ["N", 0.6667, 0.8333, 0.1819], ["N", 0.5, 0.0, 0.1819], ["N", 0.6667, 0.3333, 0.1819], ["N", 0.8333, 0.6667, 0.1819], ["N", 0.8333, 0.1667, 0.1819], ["Ga", 0.0, 0.5, 0.2242], ["Ga", 0.1667, 0.8333, 0.2242], ["Ga", 0.0, 0.0, 0.2242], ["Ga", 0.1667, 0.3333, 0.2242], ["Ga", 0.3333, 0.6667, 0.2242], ["Ga", 0.3333, 0.1667, 0.2242], ["Ga", 0.5, 0.5, 0.2242], ["Ga", 0.6667, 0.8333, 0.2242], ["Ga", 0.5, 0.0, 0.2242], ["Ga", 0.6667, 0.3333, 0.2242], ["Ga", 0.8333, 0.6667, 0.2242], ["Ga", 0.8333, 0.1667, 0.2242], ["N", 0.1667, 0.6667, 0.238], ["N", 0.3333, 1.0, 0.238], ["N", 0.1667, 0.1667, 0.238], ["N", 0.3333, 0.5, 0.238], ["N", 0.5, 0.8333, 0.238], ["N", 0.5, 0.3333, 0.238], ["N", 0.6667, 0.6667, 0.238], ["N", 0.8333, 1.0, 0.238], ["N", 0.6667, 0.1667, 0.238], ["N", 0.8333, 0.5, 0.238], ["N", 0.0, 0.8333, 0.238], ["N", 1.0, 0.3333, 0.238], ["H", 0.3333, 1.0, 0.26], ["H", 0.1667, 0.1667, 0.26], ["H", 0.3333, 0.5, 0.26], ["H", 0.5, 0.8333, 0.26], ["H", 0.6667, 0.6667, 0.26], ["H", 0.6667, 0.1667, 0.26], ["H", 0.8333, 0.5, 0.26], ["H", 0.0, 0.8333, 0.26], ["H", 1.0, 0.3333, 0.26], ["N", 0.9536, 0.9395, 0.6483], ["O", 0.1286, 0.3483, 0.7005], ["O", 0.15, 0.1841, 0.9128], ["O", 0.8097, 0.2193, 0.644], ["O", 0.2896, 0.0714, 0.8967], ["O", 0.8566, 0.8036, 0.8515], ["Ge", 0.6582, 0.5088, 0.6596], ["O", 0.8451, 0.9925, 0.9161], ["N", 0.3124, 0.6718, 0.9602], ["O", 0.0086, 0.9985, 0.9591], ["Ge", 0.7431, 0.772, 0.8212], ["N", 0.8488, 0.5003, 0.9066], ["Hf", 0.4956, 0.1349, 0.8253], ["O", 0.3992, 0.9479, 0.8435], ["O", 0.7465, 0.6575, 0.7969], ["Ge", 0.7984, 0.3224, 0.8337], ["Ge", 0.1634, 0.6654, 0.66], ["O", 0.0405, 0.4984, 0.6429], ["Ge", 0.0384, 0.5976, 0.8222], ["Hf", 0.74, 0.8732, 0.8783], ["Hf", 0.7052, 0.4679, 0.9383], ["O", 0.8891, 0.5734, 0.7445], ["O", 0.3363, 0.0923, 0.7957], ["O", 0.2952, 0.3912, 0.8008], ["O", 0.8179, 0.2107, 0.9126], ["O", 0.3776, 0.3551, 0.6917], ["O", 0.2161, 0.0643, 0.6995], ["N", 0.9912, 0.2235, 0.8074], ["O", 0.5295, 0.0441, 0.6465], ["Ge", 0.6323, 0.8907, 0.7257], ["O", 0.648, 0.0542, 0.7097], ["N", 0.5025, 0.9793, 0.9573], ["N", 0.3364, 0.7032, 0.6482], ["O", 0.5856, 0.905, 0.8959], ["O", 0.5566, 0.4697, 0.7588], ["O", 0.0806, 0.978, 0.7706], ["Hf", 0.4011, 0.8228, 0.8745], ["Ge", 0.9682, 0.0827, 0.8317], ["Ge", 0.1779, 0.5076, 0.9444], ["O", 0.9314, 0.1262, 0.6823], ["N", 0.1929, 0.8668, 0.9591], ["O", 0.3636, 0.3858, 0.8857], ["Ge", 0.8199, 0.9564, 0.6693], ["O", 0.6865, 0.8533, 0.9596], ["Hf", 0.1419, 0.944, 0.8069], ["O", 0.1603, 0.3364, 0.9602], ["O", 0.951, 0.7617, 0.6976], ["O", 0.6854, 0.9308, 0.761], ["Ge", 0.7225, 0.2209, 0.7261], ["Hf", 0.5191, 0.3645, 0.7193], ["O", 0.4143, 0.019, 0.7438], ["Ge", 0.2484, 0.4623, 0.8858], ["Hf", 0.2335, 0.025, 0.743], ["Hf", 0.9907, 0.1981, 0.9308], ["O", 0.6151, 0.783, 0.842], ["N", 0.6832, 0.8386, 0.693], ["Ge", 0.1507, 0.3798, 0.8187], ["N", 0.4213, 0.2527, 0.846], ["Ge", 0.5664, 0.3696, 0.8693], ["O", 0.6888, 0.3246, 0.9625], ["N", 0.4472, 0.7806, 0.7161], ["Ge", 0.9763, 0.7982, 0.6611], ["Hf", 0.2413, 0.1796, 0.87], ["O", 0.698, 0.1552, 0.8134], ["Ge", 0.9098, 0.3837, 0.8972], ["Hf", 0.3691, 0.3496, 0.9305], ["Hf", 0.5016, 0.8542, 0.6716], ["Hf", 0.8873, 0.6719, 0.8806], ["Hf", 0.7463, 0.4952, 0.7765], ["N", 0.1088, 0.0516, 0.8383], ["O", 0.8409, 0.9486, 0.8063], ["O", 0.6756, 0.5157, 0.6958], ["O", 0.8425, 0.1405, 0.9629], ["O", 0.9269, 0.3588, 0.8595], ["O", 0.1298, 0.2995, 0.645], ["O", 0.6548, 0.3145, 0.7426], ["N", 0.5275, 0.2097, 0.6893], ["O", 0.8155, 0.6548, 0.9614], ["O", 0.6501, 0.2628, 0.8574], ["Ge", 0.6616, 0.2175, 0.6645], ["O", 0.3132, 0.1786, 0.9577], ["O", 0.343, 0.2356, 0.7469], ["O", 0.3214, 0.6236, 0.8686], ["O", 0.8192, 0.6465, 0.6438], ["O", 0.164, 0.3333, 0.8553], ["O", 0.8059, 0.3124, 0.6928], ["O", 0.2968, 0.1334, 0.6469], ["O", 0.327, 0.5078, 0.9231], ["O", 0.7305, 0.7147, 0.9047], ["O", 0.6747, 0.9051, 0.6422], ["O", 0.3046, 0.8223, 0.9086], ["Hf", 0.4129, 0.32, 0.7861], ["O", 0.1612, 0.5421, 0.8165], ["Ge", 0.3593, 0.0756, 0.6768], ["Hf", 0.8389, 0.8247, 0.9393], ["N", 0.1712, 0.8069, 0.7366], ["O", 0.0174, 0.4788, 0.9607], ["O", 0.1019, 0.7526, 0.8031], ["O", 0.6977, 0.5343, 0.8602], ["O", 0.842, 0.2252, 0.7512], ["Hf", 0.1898, 0.2316, 0.6805], ["Ge", 0.017, 0.6749, 0.72], ["Ge", 0.3292, 0.8336, 0.9468], ["O", 0.6727, 0.3638, 0.6427], ["O", 0.8649, 0.0596, 0.8615], ["O", 0.9961, 0.8405, 0.9108], ["O", 0.0767, 0.589, 0.6938], ["N", 0.8686, 0.464, 0.8086], ["N", 0.0845, 0.4137, 0.9088], ["Ge", 0.3445, 0.8566, 0.726], ["O", 0.5458, 0.3557, 0.9088], ["N", 0.1212, 0.7922, 0.6454], ["Hf", 0.9894, 0.3362, 0.6739], ["O", 0.3456, 0.9095, 0.6856], ["Hf", 0.8058, 0.1046, 0.7846], ["Hf", 0.1728, 0.9991, 0.9318], ["Hf", 0.6756, 0.0164, 0.936], ["O", 0.5899, 0.3249, 0.7992], ["O", 0.524, 0.5179, 0.6432], ["O", 0.5218, 0.4726, 0.9585], ["O", 0.0299, 0.6582, 0.8572]]}, "definitions": "The barrier for holes is the channel's valence edge less the insulator's, and that for electrons is the insulator's conduction edge less the channel's. By our own rule, the glass's valence edge passes over one filled level for every 20 anions, which in oxides usually puts it 0.2 to 0.7 eV under the highest, and with nitrogen can put it further. Its conduction edge passes over up to as many empty levels that are spread over fewer than ten atoms.", "run_times": ["r²SCAN and HSE06 on the channel's crystal (4 atoms): 11 s on 16 vCPUs (Intel Xeon).", "melt, quench and vibrations of the glass with PET-MAD, 6 runs (107 atoms): 1,203 to 3,453 s each on 4 vCPUs (AMD EPYC, Intel Xeon).", "r²SCAN relaxation of the glass in the DFT code, 6 runs (107 atoms): 319 to 1,498 s each on 16 vCPUs (Intel Xeon).", "levels of the glass in the DFT code, once with HSE06 and twice with dielectric-dependent PBE0, 6 runs (107 atoms): 570 to 1,308 s each on 16 vCPUs (Intel Xeon).", "melt and quench of the insulator on the channel with PET-MAD, 10 runs (289 atoms): 1,263 to 2,540 s each on 16 vCPUs (AMD EPYC).", "r²SCAN relaxation of the stack in the DFT code, 10 runs (379 atoms): 479 to 1,422 s each on 16 vCPUs (Intel Xeon)."]}